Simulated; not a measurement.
{"material": "amorphous Sn₀.₆Si₀.₄O₂ on 4H-SiC", "family": "amorphous insulators on GaN and silicon carbide", "design": {"channel": "4H-SiC", "host": "Sn", "guest": "Si", "share": 0.4, "nitrogen": 0}, "what": "one periodic stack of amorphous Sn₀.₆Si₀.₄O₂ and 4H-SiC(0001), with two interfaces", "formula": "Sn21C120H24O82Si134", "method": "Quenched from the melt with the learned potential PET-MAD, and partly relaxed in r²SCAN with the channel's inner planes held. The barriers use this stack's line-up, HSE06 edges for the channel, and dielectric-dependent PBE0 edges for the vibrating glass. The channel is two mirrored halves, whose backs are capped with hydrogen and face each other across a gap.", "check_against_measurements": {"summary": "Barriers for holes were compared with 18 photoemission values from three groups, mostly of simple oxides on GaN. A change of insulator within one group's values was 0.63 eV off, against 1.03 eV for predicting no change, but among the metal oxides alone it was hardly better than predicting no change. Barriers for electrons failed the same check (1.6 eV off, no better than no change), and oxynitrides, the interface's own dipole and the other properties are unchecked.", "properties": {"barrier for holes": {"bar": "missed, with an error in a change of 0.63 eV, where 0.5 was allowed and predicting no change gives 1.03", "least_change_taken_as_resolved": "0.65 eV"}}, "failed": {"barrier for electrons": "an error in a change of 1.63 eV, against a bar of 0.50 and 1.60 for predicting no change"}}, "known_limit": "Against 12 measured cases on GaN and SiC, ten of this method's conduction edges were within about 0.8 eV, as often high as low. MgO's was about 3 eV too low, and that of an oxide of Al and Ti 1.5 eV too high. So a change in the barrier for electrons between insulators was no better than predicting none.", "caveats": ["By our own rule, a cell is partly crystallised if its cations' strongest Bragg peak is over half a perfect crystal's. Glassy ones have 0.15 to 0.4 of it, and some lie between.", "The hybrid's gaps of these glasses can miss those of real films by about 2 eV either way. Silica's is 9.9 eV against a measured 8.9 (Afanas'ev and Stesmans, 2000), and MgO's barriers on GaN are 2.3 eV for holes and 0.1 for electrons, against a measured 1.2 and 2.8 (Supardan and colleagues, 2019)."], "quench_ps": 13.8, "partly_crystallised": false, "strongest_bragg_peak_of_the_cations": 0.2, "barriers_ev": {"electrons": null, "holes": null}, "r2scan_gap_at_one_k_point_ev": 0.016, "largest_force_left_ev_angstrom": 0.059, "structure_from_learned_potential": {"lattice_angstrom": [[9.228, 5.328, 0.0], [-9.228, 5.328, 0.0], [0.0, 0.0, 46.348]], "sites_fractional": [["Si", 0.0057, 0.5054, 0.5934], ["Si", 0.166, 0.8377, 0.5919], ["Si", 0.0018, 0.0004, 0.5923], ["Si", 0.1664, 0.3367, 0.5911], ["Si", 0.3374, 0.6708, 0.5909], ["Si", 0.3285, 0.1715, 0.5917], ["Si", 0.5003, 0.5045, 0.5911], ["Si", 0.667, 0.8363, 0.5906], ["Si", 0.4978, 0.0071, 0.5913], ["Si", 0.6654, 0.3323, 0.5924], ["Si", 0.8315, 0.6697, 0.5912], ["Si", 0.8365, 0.1704, 0.5923], ["C", 0.1697, 0.671, 0.5783], ["C", 0.331, 0.0048, 0.5775], ["C", 0.1632, 0.1684, 0.5771], ["C", 0.3336, 0.5024, 0.5768], ["C", 0.5011, 0.8403, 0.5773], ["C", 0.5003, 0.3365, 0.5783], ["C", 0.6661, 0.669, 0.5766], ["C", 0.8351, 0.002, 0.5783], ["C", 0.6682, 0.169, 0.5775], ["C", 0.8341, 0.501, 0.5793], ["C", 0.9991, 0.8345, 0.5771], ["C", 0.0008, 0.3382, 0.5778], ["Si", 0.167, 0.6671, 0.5376], ["Si", 0.3326, 0.0007, 0.5373], ["Si", 0.1657, 0.1665, 0.5371], ["Si", 0.3332, 0.5002, 0.5369], ["Si", 0.5001, 0.8348, 0.5371], ["Si", 0.5001, 0.3339, 0.5375], ["Si", 0.6666, 0.6669, 0.5368], ["Si", 0.8339, 0.0003, 0.5376], ["Si", 0.6671, 0.167, 0.5374], ["Si", 0.8336, 0.4997, 0.538], ["Si", 0.9999, 0.8338, 0.5372], ["Si", 0.9999, 0.3344, 0.5375], ["C", 0.1667, 0.5, 0.5235], ["C", 0.3333, 0.8333, 0.5235], ["C", 0.1667, 1.0, 0.5235], ["C", 0.3333, 0.3333, 0.5235], ["C", 0.5, 0.6667, 0.5235], ["C", 0.5, 0.1667, 0.5235], ["C", 0.6667, 0.5, 0.5235], ["C", 0.8333, 0.8333, 0.5235], ["C", 0.6667, 1.0, 0.5235], ["C", 0.8333, 0.3333, 0.5235], ["C", 0.0, 0.6667, 0.5235], ["C", 0.0, 0.1667, 0.5235], ["Si", 0.1667, 0.5, 0.4826], ["Si", 0.3333, 0.8333, 0.4826], ["Si", 0.1667, 1.0, 0.4826], ["Si", 0.3333, 0.3333, 0.4826], ["Si", 0.5, 0.6667, 0.4826], ["Si", 0.5, 0.1667, 0.4826], ["Si", 0.6667, 0.5, 0.4826], ["Si", 0.8333, 0.8333, 0.4826], ["Si", 0.6667, 1.0, 0.4826], ["Si", 0.8333, 0.3333, 0.4826], ["Si", 0.0, 0.6667, 0.4826], ["Si", 0.0, 0.1667, 0.4826], ["C", 0.1667, 0.6667, 0.469], ["C", 0.3333, 0.0, 0.469], ["C", 0.1667, 0.1667, 0.469], ["C", 0.3333, 0.5, 0.469], ["C", 0.5, 0.8333, 0.469], ["C", 0.5, 0.3333, 0.469], ["C", 0.6667, 0.6667, 0.469], ["C", 0.8333, 0.0, 0.469], ["C", 0.6667, 0.1667, 0.469], ["C", 0.8333, 0.5, 0.469], ["C", 0.0, 0.8333, 0.469], ["C", 0.0, 0.3333, 0.469], ["Si", 0.1667, 0.6667, 0.4283], ["Si", 0.3333, 0.0, 0.4283], ["Si", 0.1667, 0.1667, 0.4283], ["Si", 0.3333, 0.5, 0.4283], ["Si", 0.5, 0.8333, 0.4283], ["Si", 0.5, 0.3333, 0.4283], ["Si", 0.6667, 0.6667, 0.4283], ["Si", 0.8333, 0.0, 0.4283], ["Si", 0.6667, 0.1667, 0.4283], ["Si", 0.8333, 0.5, 0.4283], ["Si", 0.0, 0.8333, 0.4283], ["Si", 0.0, 0.3333, 0.4283], ["C", 1.0, 0.5, 0.4148], ["C", 0.1667, 0.8333, 0.4148], ["C", 0.0, 0.0, 0.4148], ["C", 0.1667, 0.3333, 0.4148], ["C", 0.3333, 0.6667, 0.4148], ["C", 0.3333, 0.1667, 0.4148], ["C", 0.5, 0.5, 0.4148], ["C", 0.6667, 0.8333, 0.4148], ["C", 0.5, 1.0, 0.4148], ["C", 0.6667, 0.3333, 0.4148], ["C", 0.8333, 0.6667, 0.4148], ["C", 0.8333, 0.1667, 0.4148], ["Si", 1.0, 0.5, 0.374], ["Si", 0.1667, 0.8333, 0.374], ["Si", 0.0, 0.0, 0.374], ["Si", 0.1667, 0.3333, 0.374], ["Si", 0.3333, 0.6667, 0.374], ["Si", 0.3333, 0.1667, 0.374], ["Si", 0.5, 0.5, 0.374], ["Si", 0.6667, 0.8333, 0.374], ["Si", 0.5, 1.0, 0.374], ["Si", 0.6667, 0.3333, 0.374], ["Si", 0.8333, 0.6667, 0.374], ["Si", 0.8333, 0.1667, 0.374], ["C", 0.1667, 0.6667, 0.3604], ["C", 0.3333, 0.0, 0.3604], ["C", 0.1667, 0.1667, 0.3604], ["C", 0.3333, 0.5, 0.3604], ["C", 0.5, 0.8333, 0.3604], ["C", 0.5, 0.3333, 0.3604], ["C", 0.6667, 0.6667, 0.3604], ["C", 0.8333, 0.0, 0.3604], ["C", 0.6667, 0.1667, 0.3604], ["C", 0.8333, 0.5, 0.3604], ["C", 0.0, 0.8333, 0.3604], ["C", 0.0, 0.3333, 0.3604], ["H", 0.1667, 0.6667, 0.3373], ["H", 0.3333, 0.0, 0.3373], ["H", 0.1667, 0.1667, 0.3373], ["H", 0.3333, 0.5, 0.3373], ["H", 0.5, 0.8333, 0.3373], ["H", 0.5, 0.3333, 0.3373], ["H", 0.6667, 0.6667, 0.3373], ["H", 0.8333, 0.0, 0.3373], ["H", 0.6667, 0.1667, 0.3373], ["H", 0.8333, 0.5, 0.3373], ["H", 0.0, 0.8333, 0.3373], ["H", 0.0, 0.3333, 0.3373], ["Si", 0.9985, 0.5036, 0.9987], ["Si", 0.1627, 0.8356, 0.0004], ["Si", 0.0001, 0.0012, 0.9997], ["Si", 0.1625, 0.3332, 0.9981], ["Si", 0.3346, 0.6694, 0.9995], ["Si", 0.3324, 0.1688, 0.0006], ["Si", 0.4973, 0.4954, 0.0], ["Si", 0.665, 0.8368, 0.9996], ["Si", 0.4972, 0.0015, 0.0], ["Si", 0.664, 0.3323, 0.0014], ["Si", 0.8269, 0.6672, 0.9982], ["Si", 0.8299, 0.1658, 0.9988], ["C", 0.1667, 0.6692, 0.013], ["C", 0.33, 0.0009, 0.0135], ["C", 0.166, 0.169, 0.0135], ["C", 0.3317, 0.5002, 0.0125], ["C", 0.4983, 0.8349, 0.0139], ["C", 0.498, 0.3327, 0.0153], ["C", 0.6621, 0.6667, 0.0128], ["C", 0.8333, 0.0011, 0.0135], ["C", 0.6651, 0.1665, 0.0141], ["C", 0.8315, 0.5024, 0.0128], ["C", 0.9953, 0.8317, 0.0134], ["C", 0.997, 0.3349, 0.0124], ["Si", 0.1668, 0.6671, 0.0539], ["Si", 0.3328, 0.0002, 0.0542], ["Si", 0.1666, 0.1674, 0.054], ["Si", 0.333, 0.5, 0.0537], ["Si", 0.4998, 0.8335, 0.0542], ["Si", 0.4995, 0.3331, 0.0549], ["Si", 0.666, 0.6667, 0.0538], ["Si", 0.8334, 0.0003, 0.0539], ["Si", 0.6667, 0.1665, 0.0543], ["Si", 0.8333, 0.5008, 0.0538], ["Si", 0.9987, 0.8326, 0.054], ["Si", 0.9993, 0.3334, 0.0534], ["C", 0.1667, 0.5, 0.0678], ["C", 0.3333, 0.8333, 0.0678], ["C", 0.1667, 1.0, 0.0678], ["C", 0.3333, 0.3333, 0.0678], ["C", 0.5, 0.6667, 0.0678], ["C", 0.5, 0.1667, 0.0678], ["C", 0.6667, 0.5, 0.0678], ["C", 0.8333, 0.8333, 0.0678], ["C", 0.6667, 1.0, 0.0678], ["C", 0.8333, 0.3333, 0.0678], ["C", 0.0, 0.6667, 0.0678], ["C", 0.0, 0.1667, 0.0678], ["Si", 0.1667, 0.5, 0.1087], ["Si", 0.3333, 0.8333, 0.1087], ["Si", 0.1667, 1.0, 0.1087], ["Si", 0.3333, 0.3333, 0.1087], ["Si", 0.5, 0.6667, 0.1087], ["Si", 0.5, 0.1667, 0.1087], ["Si", 0.6667, 0.5, 0.1087], ["Si", 0.8333, 0.8333, 0.1087], ["Si", 0.6667, 1.0, 0.1087], ["Si", 0.8333, 0.3333, 0.1087], ["Si", 0.0, 0.6667, 0.1087], ["Si", 0.0, 0.1667, 0.1087], ["C", 0.1667, 0.6667, 0.1223], ["C", 0.3333, 0.0, 0.1223], ["C", 0.1667, 0.1667, 0.1223], ["C", 0.3333, 0.5, 0.1223], ["C", 0.5, 0.8333, 0.1223], ["C", 0.5, 0.3333, 0.1223], ["C", 0.6667, 0.6667, 0.1223], ["C", 0.8333, 0.0, 0.1223], ["C", 0.6667, 0.1667, 0.1223], ["C", 0.8333, 0.5, 0.1223], ["C", 0.0, 0.8333, 0.1223], ["C", 0.0, 0.3333, 0.1223], ["Si", 0.1667, 0.6667, 0.163], ["Si", 0.3333, 0.0, 0.163], ["Si", 0.1667, 0.1667, 0.163], ["Si", 0.3333, 0.5, 0.163], ["Si", 0.5, 0.8333, 0.163], ["Si", 0.5, 0.3333, 0.163], ["Si", 0.6667, 0.6667, 0.163], ["Si", 0.8333, 0.0, 0.163], ["Si", 0.6667, 0.1667, 0.163], ["Si", 0.8333, 0.5, 0.163], ["Si", 0.0, 0.8333, 0.163], ["Si", 0.0, 0.3333, 0.163], ["C", 1.0, 0.5, 0.1764], ["C", 0.1667, 0.8333, 0.1764], ["C", 0.0, 0.0, 0.1764], ["C", 0.1667, 0.3333, 0.1764], ["C", 0.3333, 0.6667, 0.1764], ["C", 0.3333, 0.1667, 0.1764], ["C", 0.5, 0.5, 0.1764], ["C", 0.6667, 0.8333, 0.1764], ["C", 0.5, 1.0, 0.1764], ["C", 0.6667, 0.3333, 0.1764], ["C", 0.8333, 0.6667, 0.1764], ["C", 0.8333, 0.1667, 0.1764], ["Si", 1.0, 0.5, 0.2173], ["Si", 0.1667, 0.8333, 0.2173], ["Si", 0.0, 0.0, 0.2173], ["Si", 0.1667, 0.3333, 0.2173], ["Si", 0.3333, 0.6667, 0.2173], ["Si", 0.3333, 0.1667, 0.2173], ["Si", 0.5, 0.5, 0.2173], ["Si", 0.6667, 0.8333, 0.2173], ["Si", 0.5, 1.0, 0.2173], ["Si", 0.6667, 0.3333, 0.2173], ["Si", 0.8333, 0.6667, 0.2173], ["Si", 0.8333, 0.1667, 0.2173], ["C", 0.1667, 0.6667, 0.2309], ["C", 0.3333, 0.0, 0.2309], ["C", 0.1667, 0.1667, 0.2309], ["C", 0.3333, 0.5, 0.2309], ["C", 0.5, 0.8333, 0.2309], ["C", 0.5, 0.3333, 0.2309], ["C", 0.6667, 0.6667, 0.2309], ["C", 0.8333, 0.0, 0.2309], ["C", 0.6667, 0.1667, 0.2309], ["C", 0.8333, 0.5, 0.2309], ["C", 0.0, 0.8333, 0.2309], ["C", 0.0, 0.3333, 0.2309], ["H", 0.1667, 0.6667, 0.254], ["H", 0.3333, 0.0, 0.254], ["H", 0.1667, 0.1667, 0.254], ["H", 0.3333, 0.5, 0.254], ["H", 0.5, 0.8333, 0.254], ["H", 0.5, 0.3333, 0.254], ["H", 0.6667, 0.6667, 0.254], ["H", 0.8333, 0.0, 0.254], ["H", 0.6667, 0.1667, 0.254], ["H", 0.8333, 0.5, 0.254], ["H", 0.0, 0.8333, 0.254], ["H", 0.0, 0.3333, 0.254], ["O", 0.7306, 0.0941, 0.8109], ["Sn", 0.1991, 0.2215, 0.6543], ["Sn", 0.1405, 0.3052, 0.9216], ["O", 0.4438, 0.5957, 0.8513], ["Sn", 0.988, 0.8118, 0.6505], ["O", 0.4871, 0.0275, 0.6257], ["O", 0.9763, 0.5917, 0.7846], ["O", 0.0053, 0.1351, 0.7817], ["O", 0.1792, 0.9489, 0.7293], ["O", 0.9037, 0.8108, 0.7548], ["O", 0.1678, 0.3411, 0.6257], ["Sn", 0.8599, 0.1911, 0.6697], ["O", 0.7748, 0.5477, 0.9135], ["O", 0.5511, 0.1846, 0.7908], ["Sn", 0.3816, 0.1102, 0.7079], ["Si", 0.8919, 0.3239, 0.8812], ["Si", 0.7171, 0.2296, 0.798], ["O", 0.6554, 0.1277, 0.6687], ["O", 0.6162, 0.9377, 0.8561], ["Sn", 0.4785, 0.3017, 0.7725], ["O", 0.7743, 0.1002, 0.7108], ["O", 0.6588, 0.843, 0.9648], ["O", 0.0314, 0.324, 0.7322], ["O", 0.3513, 0.1835, 0.965], ["O", 0.4665, 0.8927, 0.7072], ["Si", 0.5081, 0.6749, 0.6395], ["O", 0.6595, 0.9785, 0.7545], ["O", 0.3323, 0.6733, 0.9638], ["O", 0.8884, 0.8306, 0.9163], ["O", 0.2123, 0.606, 0.6751], ["O", 0.4783, 0.8302, 0.915], ["O", 0.2687, 0.4172, 0.7647], ["O", 0.3665, 0.6756, 0.6253], ["Sn", 0.0832, 0.9492, 0.9309], ["O", 0.2055, 0.5625, 0.9143], ["O", 0.0145, 0.9964, 0.6275], ["O", 0.5205, 0.3082, 0.9184], ["O", 0.1451, 0.1285, 0.9108], ["O", 0.8252, 0.284, 0.7695], ["O", 0.5183, 0.6863, 0.6733], ["Sn", 0.6495, 0.9987, 0.9419], ["O", 0.1501, 0.814, 0.9109], ["Sn", 0.3762, 0.6806, 0.701], ["Si", 0.605, 0.0179, 0.7246], ["Si", 0.5, 0.3219, 0.9519], ["O", 0.3804, 0.2694, 0.7317], ["O", 0.1423, 0.166, 0.837], ["O", 0.036, 0.9047, 0.8087], ["Sn", 0.221, 0.8558, 0.8686], ["O", 0.078, 0.9192, 0.8633], ["O", 0.813, 0.6717, 0.9633], ["O", 0.3442, 0.4214, 0.9108], ["Sn", 0.8181, 0.6412, 0.7805], ["O", 0.6555, 0.4795, 0.7605], ["O", 0.665, 0.0647, 0.9028], ["Si", 0.7673, 0.6796, 0.9293], ["O", 0.1991, 0.0645, 0.683], ["O", 0.3593, 0.7738, 0.8678], ["O", 0.2918, 0.3748, 0.6861], ["O", 0.6433, 0.3291, 0.9666], ["Sn", 0.0773, 0.9864, 0.7696], ["O", 0.5921, 0.4268, 0.8679], ["Si", 0.5625, 0.1674, 0.648], ["Sn", 0.4168, 0.6218, 0.9222], ["O", 0.1607, 0.3368, 0.9638], ["O", 0.7426, 0.3195, 0.8886], ["O", 0.7485, 0.6532, 0.8187], ["O", 0.8662, 0.968, 0.8399], ["O", 0.1581, 0.8386, 0.6264], ["O", 0.3951, 0.6857, 0.7901], ["O", 0.8264, 0.6762, 0.6257], ["Sn", 0.5646, 0.5246, 0.8368], ["O", 0.6515, 0.3117, 0.6273], ["O", 0.4261, 0.3945, 0.8068], ["O", 0.5031, 0.5289, 0.6259], ["O", 0.0026, 0.5218, 0.9639], ["O", 0.5471, 0.1334, 0.7305], ["O", 0.6161, 0.6651, 0.9206], ["Sn", 0.1601, 0.6759, 0.9406], ["O", 0.9412, 0.397, 0.6788], ["O", 0.4947, 0.0028, 0.9653], ["O", 0.4184, 0.0171, 0.8792], ["O", 0.8445, 0.1711, 0.6263], ["Si", 0.5179, 0.9373, 0.884], ["O", 0.6503, 0.8175, 0.6255], ["Sn", 0.8703, 0.1386, 0.7518], ["O", 0.464, 0.1962, 0.6704], ["Si", 0.7717, 0.0494, 0.842], ["O", 0.1527, 0.4568, 0.8168], ["O", 0.1572, 0.8383, 0.9644], ["O", 0.0123, 0.0064, 0.9653], ["Si", 0.0299, 0.991, 0.8376], ["O", 0.8173, 0.1563, 0.9641], ["Si", 0.34, 0.5984, 0.7603], ["Sn", 0.9896, 0.5124, 0.824], ["O", 0.3207, 0.1853, 0.626], ["O", 0.0041, 0.6645, 0.673], ["O", 0.1656, 0.7178, 0.8312], ["Si", 0.6579, 0.4015, 0.8968], ["O", 0.0264, 0.518, 0.628], ["O", 0.2236, 0.6213, 0.7404], ["O", 0.9962, 0.4822, 0.866], ["O", 0.9625, 0.2952, 0.9093], ["Si", 0.0672, 0.9736, 0.7067], ["Sn", 0.2094, 0.3096, 0.7243], ["Sn", 0.3261, 0.6605, 0.831], ["O", 0.8698, 0.203, 0.8574], ["Si", 0.0497, 0.5487, 0.6632], ["O", 0.9325, 0.8585, 0.6887], ["Sn", 0.9857, 0.502, 0.7378], ["Sn", 0.1952, 0.2939, 0.8035], ["O", 0.7808, 0.3681, 0.8197], ["O", 0.0159, 0.1516, 0.6763], ["O", 0.4572, 0.6277, 0.7348], ["O", 0.0469, 0.0839, 0.7295], ["O", 0.4953, 0.4661, 0.9648], ["O", 0.2626, 0.1615, 0.7812]]}, "structure_after_r2scan": {"lattice_angstrom": [[9.228, 5.328, 0.0], [-9.228, 5.328, 0.0], [0.0, 0.0, 46.348]], "sites_fractional": [["Si", 0.0077, 0.5031, 0.5938], ["Si", 0.1684, 0.8359, 0.5918], ["Si", 0.0037, 0.9987, 0.5925], ["Si", 0.1682, 0.3342, 0.5918], ["Si", 0.3385, 0.6691, 0.5912], ["Si", 0.3315, 0.1696, 0.5919], ["Si", 0.5016, 0.503, 0.5914], ["Si", 0.6679, 0.8342, 0.5909], ["Si", 0.4995, 0.0032, 0.5909], ["Si", 0.666, 0.329, 0.593], ["Si", 0.8323, 0.667, 0.5913], ["Si", 0.8381, 0.1683, 0.5927], ["C", 0.1698, 0.668, 0.5784], ["C", 0.332, 0.002, 0.5774], ["C", 0.1643, 0.1657, 0.5773], ["C", 0.3331, 0.4994, 0.5772], ["C", 0.5012, 0.8366, 0.5773], ["C", 0.5014, 0.3346, 0.5786], ["C", 0.6667, 0.6665, 0.5768], ["C", 0.8356, 0.9992, 0.5786], ["C", 0.6688, 0.1661, 0.5777], ["C", 0.8344, 0.4972, 0.5798], ["C", 0.9993, 0.8315, 0.5773], ["C", 0.0011, 0.3351, 0.5781], ["Si", 0.1676, 0.6671, 0.5376], ["Si", 0.3332, 0.0007, 0.5372], ["Si", 0.1664, 0.1666, 0.5372], ["Si", 0.3335, 0.5001, 0.5371], ["Si", 0.5006, 0.8345, 0.537], ["Si", 0.5008, 0.3341, 0.5376], ["Si", 0.6671, 0.667, 0.5369], ["Si", 0.8343, 0.0003, 0.5376], ["Si", 0.6678, 0.1672, 0.5374], ["Si", 0.8339, 0.4994, 0.5381], ["Si", 0.0003, 0.8338, 0.5372], ["Si", 0.0007, 0.3344, 0.5376], ["C", 0.1667, 0.5, 0.5235], ["C", 0.3333, 0.8333, 0.5235], ["C", 0.1667, 1.0, 0.5235], ["C", 0.3333, 0.3333, 0.5235], ["C", 0.5, 0.6667, 0.5235], ["C", 0.5, 0.1667, 0.5235], ["C", 0.6667, 0.5, 0.5235], ["C", 0.8333, 0.8333, 0.5235], ["C", 0.6667, 1.0, 0.5235], ["C", 0.8333, 0.3333, 0.5235], ["C", 0.0, 0.6667, 0.5235], ["C", 0.0, 0.1667, 0.5235], ["Si", 0.1667, 0.5, 0.4826], ["Si", 0.3333, 0.8333, 0.4826], ["Si", 0.1667, 1.0, 0.4826], ["Si", 0.3333, 0.3333, 0.4826], ["Si", 0.5, 0.6667, 0.4826], ["Si", 0.5, 0.1667, 0.4826], ["Si", 0.6667, 0.5, 0.4826], ["Si", 0.8333, 0.8333, 0.4826], ["Si", 0.6667, 1.0, 0.4826], ["Si", 0.8333, 0.3333, 0.4826], ["Si", 0.0, 0.6667, 0.4826], ["Si", 0.0, 0.1667, 0.4826], ["C", 0.1667, 0.6667, 0.469], ["C", 0.3333, 0.0, 0.469], ["C", 0.1667, 0.1667, 0.469], ["C", 0.3333, 0.5, 0.469], ["C", 0.5, 0.8333, 0.469], ["C", 0.5, 0.3333, 0.469], ["C", 0.6667, 0.6667, 0.469], ["C", 0.8333, 0.0, 0.469], ["C", 0.6667, 0.1667, 0.469], ["C", 0.8333, 0.5, 0.469], ["C", 0.0, 0.8333, 0.469], ["C", 0.0, 0.3333, 0.469], ["Si", 0.1667, 0.6667, 0.4283], ["Si", 0.3333, 0.0, 0.4283], ["Si", 0.1667, 0.1667, 0.4283], ["Si", 0.3333, 0.5, 0.4283], ["Si", 0.5, 0.8333, 0.4283], ["Si", 0.5, 0.3333, 0.4283], ["Si", 0.6667, 0.6667, 0.4283], ["Si", 0.8333, 0.0, 0.4283], ["Si", 0.6667, 0.1667, 0.4283], ["Si", 0.8333, 0.5, 0.4283], ["Si", 0.0, 0.8333, 0.4283], ["Si", 0.0, 0.3333, 0.4283], ["C", 1.0, 0.5, 0.4148], ["C", 0.1667, 0.8333, 0.4148], ["C", 0.0, 0.0, 0.4148], ["C", 0.1667, 0.3333, 0.4148], ["C", 0.3333, 0.6667, 0.4148], ["C", 0.3333, 0.1667, 0.4148], ["C", 0.5, 0.5, 0.4148], ["C", 0.6667, 0.8333, 0.4148], ["C", 0.5, 1.0, 0.4148], ["C", 0.6667, 0.3333, 0.4148], ["C", 0.8333, 0.6667, 0.4148], ["C", 0.8333, 0.1667, 0.4148], ["Si", 1.0, 0.5, 0.374], ["Si", 0.1667, 0.8333, 0.374], ["Si", 0.0, 0.0, 0.374], ["Si", 0.1667, 0.3333, 0.374], ["Si", 0.3333, 0.6667, 0.374], ["Si", 0.3333, 0.1667, 0.374], ["Si", 0.5, 0.5, 0.374], ["Si", 0.6667, 0.8333, 0.374], ["Si", 0.5, 1.0, 0.374], ["Si", 0.6667, 0.3333, 0.374], ["Si", 0.8333, 0.6667, 0.374], ["Si", 0.8333, 0.1667, 0.374], ["C", 0.1667, 0.6667, 0.3604], ["C", 0.3333, 0.0, 0.3604], ["C", 0.1667, 0.1667, 0.3604], ["C", 0.3333, 0.5, 0.3604], ["C", 0.5, 0.8333, 0.3604], ["C", 0.5, 0.3333, 0.3604], ["C", 0.6667, 0.6667, 0.3604], ["C", 0.8333, 0.0, 0.3604], ["C", 0.6667, 0.1667, 0.3604], ["C", 0.8333, 0.5, 0.3604], ["C", 0.0, 0.8333, 0.3604], ["C", 0.0, 0.3333, 0.3604], ["H", 0.1667, 0.6667, 0.3373], ["H", 0.3333, 0.0, 0.3373], ["H", 0.1667, 0.1667, 0.3373], ["H", 0.3333, 0.5, 0.3373], ["H", 0.5, 0.8333, 0.3373], ["H", 0.5, 0.3333, 0.3373], ["H", 0.6667, 0.6667, 0.3373], ["H", 0.8333, 0.0, 0.3373], ["H", 0.6667, 0.1667, 0.3373], ["H", 0.8333, 0.5, 0.3373], ["H", 0.0, 0.8333, 0.3373], ["H", 0.0, 0.3333, 0.3373], ["Si", 0.001, 0.5004, 0.9984], ["Si", 0.1655, 0.8325, 0.9994], ["Si", 0.003, 0.9991, 0.9988], ["Si", 0.1643, 0.3301, 0.9996], ["Si", 0.3357, 0.667, 0.0014], ["Si", 0.3349, 0.1706, 0.0], ["Si", 0.4997, 0.4982, 0.0019], ["Si", 0.6657, 0.8323, 1.0], ["Si", 0.4984, 0.0003, 0.9995], ["Si", 0.6612, 0.335, 0.9997], ["Si", 0.8304, 0.6651, 0.9982], ["Si", 0.8295, 0.1637, 0.9984], ["C", 0.1668, 0.6665, 0.0132], ["C", 0.3308, 0.9999, 0.0128], ["C", 0.166, 0.1651, 0.0138], ["C", 0.3314, 0.4981, 0.0139], ["C", 0.5, 0.834, 0.0142], ["C", 0.4971, 0.3325, 0.0156], ["C", 0.6662, 0.6661, 0.0136], ["C", 0.8341, 0.9985, 0.0129], ["C", 0.6643, 0.1675, 0.0131], ["C", 0.8328, 0.4993, 0.0123], ["C", 0.9977, 0.8296, 0.0129], ["C", 0.9966, 0.3313, 0.0125], ["Si", 0.1668, 0.667, 0.054], ["Si", 0.3331, 0.0004, 0.0538], ["Si", 0.167, 0.1667, 0.054], ["Si", 0.3332, 0.4996, 0.0544], ["Si", 0.5006, 0.8341, 0.0544], ["Si", 0.4997, 0.3332, 0.055], ["Si", 0.6674, 0.6672, 0.0542], ["Si", 0.8341, 0.0002, 0.0536], ["Si", 0.6668, 0.1674, 0.0537], ["Si", 0.8337, 0.5002, 0.0534], ["Si", 0.9997, 0.8328, 0.0537], ["Si", 0.9992, 0.333, 0.0535], ["C", 0.1667, 0.5, 0.0678], ["C", 0.3333, 0.8333, 0.0678], ["C", 0.1667, 1.0, 0.0678], ["C", 0.3333, 0.3333, 0.0678], ["C", 0.5, 0.6667, 0.0678], ["C", 0.5, 0.1667, 0.0678], ["C", 0.6667, 0.5, 0.0678], ["C", 0.8333, 0.8333, 0.0678], ["C", 0.6667, 1.0, 0.0678], ["C", 0.8333, 0.3333, 0.0678], ["C", 0.0, 0.6667, 0.0678], ["C", 0.0, 0.1667, 0.0678], ["Si", 0.1667, 0.5, 0.1087], ["Si", 0.3333, 0.8333, 0.1087], ["Si", 0.1667, 1.0, 0.1087], ["Si", 0.3333, 0.3333, 0.1087], ["Si", 0.5, 0.6667, 0.1087], ["Si", 0.5, 0.1667, 0.1087], ["Si", 0.6667, 0.5, 0.1087], ["Si", 0.8333, 0.8333, 0.1087], ["Si", 0.6667, 1.0, 0.1087], ["Si", 0.8333, 0.3333, 0.1087], ["Si", 0.0, 0.6667, 0.1087], ["Si", 0.0, 0.1667, 0.1087], ["C", 0.1667, 0.6667, 0.1223], ["C", 0.3333, 0.0, 0.1223], ["C", 0.1667, 0.1667, 0.1223], ["C", 0.3333, 0.5, 0.1223], ["C", 0.5, 0.8333, 0.1223], ["C", 0.5, 0.3333, 0.1223], ["C", 0.6667, 0.6667, 0.1223], ["C", 0.8333, 0.0, 0.1223], ["C", 0.6667, 0.1667, 0.1223], ["C", 0.8333, 0.5, 0.1223], ["C", 0.0, 0.8333, 0.1223], ["C", 0.0, 0.3333, 0.1223], ["Si", 0.1667, 0.6667, 0.163], ["Si", 0.3333, 0.0, 0.163], ["Si", 0.1667, 0.1667, 0.163], ["Si", 0.3333, 0.5, 0.163], ["Si", 0.5, 0.8333, 0.163], ["Si", 0.5, 0.3333, 0.163], ["Si", 0.6667, 0.6667, 0.163], ["Si", 0.8333, 0.0, 0.163], ["Si", 0.6667, 0.1667, 0.163], ["Si", 0.8333, 0.5, 0.163], ["Si", 0.0, 0.8333, 0.163], ["Si", 0.0, 0.3333, 0.163], ["C", 1.0, 0.5, 0.1764], ["C", 0.1667, 0.8333, 0.1764], ["C", 0.0, 0.0, 0.1764], ["C", 0.1667, 0.3333, 0.1764], ["C", 0.3333, 0.6667, 0.1764], ["C", 0.3333, 0.1667, 0.1764], ["C", 0.5, 0.5, 0.1764], ["C", 0.6667, 0.8333, 0.1764], ["C", 0.5, 1.0, 0.1764], ["C", 0.6667, 0.3333, 0.1764], ["C", 0.8333, 0.6667, 0.1764], ["C", 0.8333, 0.1667, 0.1764], ["Si", 1.0, 0.5, 0.2173], ["Si", 0.1667, 0.8333, 0.2173], ["Si", 0.0, 0.0, 0.2173], ["Si", 0.1667, 0.3333, 0.2173], ["Si", 0.3333, 0.6667, 0.2173], ["Si", 0.3333, 0.1667, 0.2173], ["Si", 0.5, 0.5, 0.2173], ["Si", 0.6667, 0.8333, 0.2173], ["Si", 0.5, 1.0, 0.2173], ["Si", 0.6667, 0.3333, 0.2173], ["Si", 0.8333, 0.6667, 0.2173], ["Si", 0.8333, 0.1667, 0.2173], ["C", 0.1667, 0.6667, 0.2309], ["C", 0.3333, 0.0, 0.2309], ["C", 0.1667, 0.1667, 0.2309], ["C", 0.3333, 0.5, 0.2309], ["C", 0.5, 0.8333, 0.2309], ["C", 0.5, 0.3333, 0.2309], ["C", 0.6667, 0.6667, 0.2309], ["C", 0.8333, 0.0, 0.2309], ["C", 0.6667, 0.1667, 0.2309], ["C", 0.8333, 0.5, 0.2309], ["C", 0.0, 0.8333, 0.2309], ["C", 0.0, 0.3333, 0.2309], ["H", 0.1667, 0.6667, 0.254], ["H", 0.3333, 0.0, 0.254], ["H", 0.1667, 0.1667, 0.254], ["H", 0.3333, 0.5, 0.254], ["H", 0.5, 0.8333, 0.254], ["H", 0.5, 0.3333, 0.254], ["H", 0.6667, 0.6667, 0.254], ["H", 0.8333, 0.0, 0.254], ["H", 0.6667, 0.1667, 0.254], ["H", 0.8333, 0.5, 0.254], ["H", 0.0, 0.8333, 0.254], ["H", 0.0, 0.3333, 0.254], ["O", 0.7424, 0.0447, 0.8127], ["Sn", 0.1906, 0.1985, 0.6536], ["Sn", 0.1695, 0.2794, 0.9246], ["O", 0.4371, 0.513, 0.8504], ["Sn", 0.9911, 0.8013, 0.6501], ["O", 0.4904, 0.016, 0.6256], ["O", 0.9857, 0.5443, 0.7855], ["O", 0.0166, 0.0943, 0.7814], ["O", 0.1754, 0.9079, 0.7266], ["O", 0.9097, 0.7636, 0.7547], ["O", 0.167, 0.3299, 0.6264], ["Sn", 0.861, 0.1812, 0.6702], ["O", 0.7947, 0.52, 0.915], ["O", 0.5636, 0.1383, 0.7938], ["Sn", 0.3748, 0.0629, 0.7064], ["Si", 0.9124, 0.2779, 0.8825], ["Si", 0.7292, 0.1813, 0.8004], ["O", 0.6568, 0.1156, 0.6693], ["O", 0.6314, 0.8773, 0.8573], ["Sn", 0.492, 0.2392, 0.7689], ["O", 0.7751, 0.0927, 0.7122], ["O", 0.6522, 0.8243, 0.9648], ["O", 0.0423, 0.2922, 0.7335], ["O", 0.3504, 0.1893, 0.9647], ["O", 0.463, 0.8821, 0.709], ["Si", 0.5082, 0.6724, 0.6398], ["O", 0.6646, 0.9463, 0.7541], ["O", 0.3397, 0.6642, 0.9657], ["O", 0.9169, 0.8053, 0.9148], ["O", 0.2135, 0.5866, 0.6775], ["O", 0.4787, 0.7925, 0.9175], ["O", 0.2854, 0.3833, 0.7637], ["O", 0.3659, 0.673, 0.6259], ["Sn", 0.1014, 0.9258, 0.9329], ["O", 0.2409, 0.5126, 0.9188], ["O", 0.0186, 0.9929, 0.6279], ["O", 0.5424, 0.2745, 0.918], ["O", 0.1788, 0.1058, 0.9121], ["O", 0.8363, 0.2398, 0.7719], ["O", 0.5199, 0.684, 0.6737], ["Sn", 0.6464, 0.9839, 0.942], ["O", 0.1637, 0.7682, 0.9096], ["Sn", 0.3802, 0.6658, 0.7029], ["Si", 0.6092, 0.0022, 0.7269], ["Si", 0.4851, 0.3249, 0.9461], ["O", 0.3784, 0.226, 0.73], ["O", 0.1616, 0.1227, 0.8355], ["O", 0.0496, 0.8594, 0.8081], ["Sn", 0.2364, 0.807, 0.8676], ["O", 0.1008, 0.8789, 0.8624], ["O", 0.8222, 0.6652, 0.9633], ["O", 0.3884, 0.3819, 0.9234], ["Sn", 0.8254, 0.5897, 0.7793], ["O", 0.6679, 0.424, 0.7594], ["O", 0.6756, 0.0176, 0.9016], ["Si", 0.7901, 0.658, 0.9282], ["O", 0.1893, 0.0319, 0.6813], ["O", 0.3724, 0.7159, 0.8692], ["O", 0.2939, 0.3479, 0.6854], ["O", 0.6308, 0.3451, 0.966], ["Sn", 0.0805, 0.9417, 0.7691], ["O", 0.6363, 0.3956, 0.8673], ["Si", 0.5638, 0.1536, 0.6479], ["Sn", 0.4525, 0.6004, 0.9328], ["O", 0.1616, 0.3259, 0.9653], ["O", 0.7754, 0.2877, 0.8939], ["O", 0.7518, 0.6063, 0.8166], ["O", 0.8857, 0.9239, 0.8406], ["O", 0.162, 0.8356, 0.6264], ["O", 0.4099, 0.643, 0.7913], ["O", 0.8266, 0.6706, 0.626], ["Sn", 0.5755, 0.4638, 0.8355], ["O", 0.6495, 0.3013, 0.628], ["O", 0.4426, 0.3383, 0.8043], ["O", 0.5035, 0.5271, 0.6263], ["O", 0.0116, 0.5116, 0.9633], ["O", 0.5398, 0.1093, 0.7343], ["O", 0.6409, 0.6461, 0.918], ["Sn", 0.1767, 0.6399, 0.9386], ["O", 0.9436, 0.3871, 0.6794], ["O", 0.4946, 0.995, 0.9647], ["O", 0.4345, 0.9657, 0.8767], ["O", 0.8454, 0.1669, 0.6268], ["Si", 0.5287, 0.8823, 0.8839], ["O", 0.6501, 0.8151, 0.6258], ["Sn", 0.8808, 0.1021, 0.7514], ["O", 0.4581, 0.1676, 0.6709], ["Si", 0.7851, 0.9978, 0.8433], ["O", 0.1649, 0.4065, 0.8162], ["O", 0.1644, 0.8228, 0.9634], ["O", 0.0196, 0.9975, 0.9643], ["Si", 0.0489, 0.9479, 0.837], ["O", 0.8117, 0.1453, 0.9638], ["Si", 0.3544, 0.5642, 0.7607], ["Sn", 0.0053, 0.4618, 0.8242], ["O", 0.3252, 0.179, 0.6263], ["O", 0.0182, 0.6612, 0.6731], ["O", 0.181, 0.6671, 0.8316], ["Si", 0.6854, 0.3688, 0.8983], ["O", 0.0304, 0.5114, 0.6285], ["O", 0.2346, 0.5908, 0.7423], ["O", 0.0194, 0.4326, 0.8662], ["O", 0.9885, 0.2499, 0.9098], ["Si", 0.0622, 0.939, 0.7057], ["Sn", 0.2178, 0.2763, 0.7236], ["Sn", 0.3396, 0.6055, 0.8322], ["O", 0.8768, 0.1508, 0.8595], ["Si", 0.0555, 0.539, 0.6638], ["O", 0.9211, 0.8344, 0.6879], ["Sn", 0.9983, 0.4675, 0.7384], ["Sn", 0.216, 0.2501, 0.8019], ["O", 0.7962, 0.3195, 0.8223], ["O", 0.0131, 0.1375, 0.6773], ["O", 0.4708, 0.6096, 0.7344], ["O", 0.0446, 0.0457, 0.7295], ["O", 0.4997, 0.4868, 0.9665], ["O", 0.2731, 0.1091, 0.7792]]}, "definitions": "The barrier for holes is the channel's valence edge less the insulator's, and that for electrons is the insulator's conduction edge less the channel's. By our own rule, the glass's valence edge passes over one filled level for every 20 anions, which in oxides usually puts it 0.2 to 0.7 eV under the highest, and with nitrogen can put it further. Its conduction edge passes over up to as many empty levels that are spread over fewer than ten atoms.", "notes_on_the_results": {"why_null": "Most of this design's stacks have no gap, so charge can cross their interfaces and pin the line-up. The mean barriers are left null, as are those of each stack with no gap."}, "run_times": ["r²SCAN and HSE06 on the channel's crystal (8 atoms): 8 s on 16 vCPUs (Intel Xeon).", "melt, quench and vibrations of the glass with PET-MAD, 6 runs (111 atoms): 2,092 to 2,720 s each on 4 vCPUs (AMD EPYC).", "r²SCAN relaxation of the glass in the DFT code, 6 runs (111 atoms): 182 to 500 s each on 16 vCPUs (AMD EPYC, Intel Xeon).", "levels of the glass in the DFT code, once with HSE06 and twice with dielectric-dependent PBE0, 6 runs (111 atoms): 338 to 710 s each on 16 vCPUs (AMD EPYC, Intel Xeon).", "melt and quench of the insulator on the channel with PET-MAD, 10 runs (285 atoms): 977 to 1,738 s each on 16 vCPUs (AMD EPYC, Intel Xeon).", "r²SCAN relaxation of the stack in the DFT code, 10 runs (381 atoms): 234 to 699 s each on 16 vCPUs (Intel Xeon)."]}